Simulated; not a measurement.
{"formula": "Ti2ZnC", "space_group": "R-3m", "property": "electric field gradients and quadrupole couplings", "method": {"name": "r²SCAN", "program": "dft", "known_error": "In our tests on 74 crystals, 83 quadrupole couplings of various elements lay typically 10% from the measured ones, and within 25% four times in five, though small ones can be far off."}, "notes": ["The gradients are for atoms at rest. Vzz is the tensor's principal value of largest size. A coupling is the size of eQVzz/h, for the isotope's tabulated quadrupole moment Q (Stone, IAEA, INDC(NDS)-0833, 2021)."], "caution": "Some of these results are doubtful; see the notes after them.", "structure": {"cell": {"a": 3.045, "c": 20.241}, "sites": [["Ti", "6c", 0, 0, 0.2237], ["Zn", "3a", 0, 0, 0], ["C", "3b", 0, 0, 0.5]], "relaxed_in": "r²SCAN", "starting_structure": "a calculated one from the Alexandria database"}, "values": {"sites": {"Ti": {"Vzz_1e21_V_per_m2": 3.12, "asymmetry": 0.0, "isotope": "49Ti", "quadrupole_coupling_size_MHz": 18.6, "highest_NQR_line_MHz": 3.99}, "Zn": {"Vzz_1e21_V_per_m2": -8.54, "asymmetry": 0.0, "Vzz_axis": "along c", "isotope": "67Zn", "quadrupole_coupling_size_MHz": 25.2, "highest_NQR_line_MHz": 7.56}, "C": {"Vzz_1e21_V_per_m2": 0.19, "asymmetry": 0.0}}}, "ground_state": {"method": "r²SCAN", "program": "dft", "energy_above_hull_meV_per_atom": 35, "magnetic_order": "none"}, "notes_on_the_results": {"notes": ["At Ti and C, a coarser mesh of k-points may change the gradient by up to a quarter, or by 0.04 × 10²¹ V/m² where it is small.", "The remaining notes are on the crystal's structure and ground state.", "Learned potentials relaxed some other structures of this formula and put them higher, and DFT didn't calculate them, so one may still be lower."]}, "run_times": {"this_property": ["r²SCAN single point with electric field gradients (4 atoms, 21,600 k-points): 19 s on 16 vCPUs (AMD EPYC).", "r²SCAN single point with electric field gradients (4 atoms, 7,744 k-points): 20 s on 4 vCPUs (Intel Xeon).", "Together these used 6.4 vCPU-minutes."]}}